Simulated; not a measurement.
{"material": "GaN/Al₀.₇₅Ga₀.₂₅N on GaN(0001)", "family": "junctions of wurtzite nitrides and oxides", "design": {"substrate": "GaN", "face": "0001", "first": "GaN", "second": "Al0.75Ga0.25N"}, "junction": "GaN/Al₀.₇₅Ga₀.₂₅N on GaN(0001)", "substrate": "GaN", "face": "0001", "method": "VASP. Each layer is strained to the substrate's lattice and relaxed in r²SCAN+rVV10. Its band edges are HSE06's, plus the shift that spin–orbit coupling gives the valence edge in r²SCAN. A superlattice of the two, relaxed in r²SCAN, lines them up. An alloy's conduction edge is the centre of its lowest unfolded valley.", "check_against_measurements": {"summary": "Against ten measured wurtzite junctions, all with GaN or ZnO as one side, changes in the barrier for holes were worse than predicting none. That comes from ScAlN on GaN, which missed a second-hand value (Jin et al., 2020, as quoted by Lonergan et al., 2026) by 0.79 eV. Our DFT code gives the same barrier within 0.01, and the cause is unchecked. Scandium was left out of these rules after that was seen. The other nine missed by 0.07 on average, where their measured barriers average only 0.11 and none is over 0.25, so they miss the bar too. Of four barriers for electrons, two came out at about half the measured value, and one at over twice it. Larger barriers are unchecked, and the gaps weren't scored.", "properties": {"barrier for electrons": {"bar": "missed, with only four measured junctions against the six needed, which were 0.18 eV off on barriers that average 0.33", "least_change_taken_as_resolved": "0.35 eV"}, "barrier for holes": {"bar": "missed, with an error in a change of 0.25 eV, or 0.09 without one junction with scandium, where predicting no change has 0.17 and the bar is half of that", "least_change_taken_as_resolved": "0.35 eV"}}, "failed": {"barrier for holes, counting one junction with scandium, which was then left out of the family": "an error in a change of 0.25 eV, against a bar of 0.09 and 0.17 for predicting no change"}}, "limits": "The atoms are at rest and the interfaces abrupt. Each layer is taken as coherent and uniform, whether or not it could be grown so. This method's gaps are mostly too small, by up to about 0.3 eV in cubic III–V compounds, 0.5 in cubic II–VI ones and 0.9 in ZnO, so it can close a narrow gap that is really open. On this polar face the layers' polarisation gives them fields. The barriers are the steps at the interfaces, without those. An alloy's small cell can split its top valence bands without any strain, which lifts its valence edge. The small cell also mixes the valleys, so the conduction edge can lie 0.3 eV above the cell's lowest level, and is then uncertain by about 0.1. The line-up is the mean over two cuts of the alloy's cell, of which the first is shown.", "definition": "A barrier is the step in energy that a carrier meets in passing from the first layer into the second, as the mean of the superlattice's two interfaces. For electrons it is the second layer's conduction edge less the first's, and for holes the first layer's valence edge less the second's.", "barriers_eV": {"HSE06": {"electrons": 0.895, "holes": 0.425}, "HSE06 with spin–orbit coupling": {"electrons": 0.895, "holes": 0.426}}, "alignment_as_calculated": "of type I, with both carriers in the first layer", "fields_along_0001_in_the_superlattices_layers_MV_per_cm": [-3.8, 4.0], "first_layer": {"material": "GaN", "cell": "four atoms", "unstrained_a_by_Vegards_law_A": 3.182, "mean_strain_in_plane_percent": 0.0, "strain_along_growth_axis_percent": -0.0, "mean_tensile_stress_in_plane_GPa": 0.0, "mean_bond_lengths_A": {"Ga–N": 1.947}, "band_gap_eV": {"HSE06": 3.224, "HSE06 with spin–orbit coupling": 3.223}, "HSE06_valleys_above_conduction_edge_eV": {"Γ": [-0.0], "U": [2.18, 2.18, 2.18], "K": [3.11], "M": [3.15, 3.15, 3.15]}, "r2SCAN_splitting_of_top_two_valence_bands_eV": 0.004, "structure_before_relaxing": {"cell_A": [[3.182, 0.0, 0.0], [-1.591, 2.756, 0.0], [0.0, 0.0, 5.181]], "symbols": ["Ga", "N", "Ga", "N"], "positions_A": [[0.0, 1.837, 1.295], [0.0, 1.837, 3.238], [1.591, 0.919, 3.886], [1.591, 0.919, 0.648]]}, "structure_after_relaxing": {"cell_A": [[3.182, 0.0, 0.0], [-1.591, 2.756, 0.0], [0.0, 0.0, 5.181]], "symbols": ["Ga", "N", "Ga", "N"], "positions_A": [[0.0, 1.837, 1.291], [0.0, 1.837, 3.243], [1.591, 0.919, 3.881], [1.591, 0.919, 0.652]]}}, "second_layer": {"material": "Al0.75Ga0.25N", "cell": "one special quasirandom structure of 32 atoms", "unstrained_a_by_Vegards_law_A": 3.122, "mean_strain_in_plane_percent": 1.92, "strain_along_growth_axis_percent": -0.91, "mean_tensile_stress_in_plane_GPa": 8.8, "mean_bond_lengths_A": {"Al–N": 1.91, "Ga–N": 1.961}, "band_gap_eV": {"HSE06": 4.545, "HSE06 with spin–orbit coupling": 4.544}, "HSE06_valleys_above_conduction_edge_eV": {"Γ": [0.0], "U": [1.35, 1.35, 1.35], "K": [1.8], "M": [1.9, 1.92, 1.9]}, "r2SCAN_splitting_of_top_two_valence_bands_by_strain_and_the_cells_low_symmetry_eV": 0.31, "structure_before_relaxing": {"cell_A": [[6.364, 0.0, 0.0], [-3.182, 5.511, 0.0], [0.0, 0.0, 9.932]], "symbols": ["Al", "N", "Al", "N", "Al", "N", "Ga", "N", "Al", "N", "Ga", "N", "Al", "N", "Al", "N", "Al", "N", "Al", "N", "Al", "N", "Ga", "N", "Al", "N", "Al", "N", "Ga", "N", "Al", "N"], "positions_A": [[0.0, 1.837, 1.241], [0.0, 1.837, 3.104], [1.591, 0.919, 3.724], [1.591, 0.919, 0.621], [0.0, 1.837, 6.207], [0.0, 1.837, 8.07], [1.591, 0.919, 8.69], [1.591, 0.919, 5.587], [-1.591, 4.593, 1.241], [-1.591, 4.593, 3.104], [0.0, 3.674, 3.724], [0.0, 3.674, 0.621], [-1.591, 4.593, 6.207], [-1.591, 4.593, 8.07], [0.0, 3.674, 8.69], [0.0, 3.674, 5.587], [3.182, 1.837, 1.241], [3.182, 1.837, 3.104], [4.773, 0.919, 3.724], [4.773, 0.919, 0.621], [3.182, 1.837, 6.207], [3.182, 1.837, 8.07], [4.773, 0.919, 8.69], [4.773, 0.919, 5.587], [1.591, 4.593, 1.241], [1.591, 4.593, 3.104], [3.182, 3.674, 3.724], [3.182, 3.674, 0.621], [1.591, 4.593, 6.207], [1.591, 4.593, 8.07], [3.182, 3.674, 8.69], [3.182, 3.674, 5.587]]}, "structure_after_relaxing": {"cell_A": [[6.364, 0.0, 0.0], [-3.182, 5.511, 0.0], [0.0, 0.0, 9.955]], "symbols": ["Al", "N", "Al", "N", "Al", "N", "Ga", "N", "Al", "N", "Ga", "N", "Al", "N", "Al", "N", "Al", "N", "Al", "N", "Al", "N", "Ga", "N", "Al", "N", "Al", "N", "Ga", "N", "Al", "N"], "positions_A": [[0.001, 1.839, 1.231], [0.003, 1.797, 3.124], [1.591, 0.916, 3.706], [1.594, 0.921, 0.696], [0.0, 1.833, 6.184], [-0.001, 1.875, 8.082], [1.593, 0.921, 8.687], [1.591, 0.914, 5.62], [-1.593, 4.59, 1.22], [-1.627, 4.614, 3.115], [-0.002, 3.675, 3.7], [-0.003, 3.672, 0.652], [-1.596, 4.593, 6.197], [-1.594, 4.553, 8.104], [-0.006, 3.672, 8.695], [-0.035, 3.657, 5.651], [3.18, 1.842, 1.242], [3.179, 1.838, 3.145], [4.773, 0.919, 3.694], [4.77, 0.923, 0.706], [3.183, 1.839, 6.17], [3.182, 1.88, 8.071], [4.77, 0.928, 8.699], [4.774, 0.955, 5.598], [1.593, 4.588, 1.216], [1.626, 4.609, 3.118], [3.184, 3.674, 3.698], [3.185, 3.668, 0.65], [1.598, 4.593, 6.197], [1.593, 4.555, 8.16], [3.187, 3.671, 8.699], [3.219, 3.657, 5.595]]}}, "superlattice_before_relaxing": {"cell_A": [[6.364, 0.0, 0.0], [-3.182, 5.511, 0.0], [0.0, 0.0, 30.475]], "symbols": ["Ga", "N", "Ga", "N", "Ga", "N", "Ga", "N", "Ga", "N", "Ga", "N", "Ga", "N", "Ga", "N", "Ga", "N", "Ga", "N", "Ga", "N", "Ga", "N", "Ga", "N", "Ga", "N", "Ga", "N", "Ga", "N", "Ga", "N", "Ga", "N", "Ga", "N", "Ga", "N", "Ga", "N", "Ga", "N", "Ga", "N", "Ga", "N", "Al", "N", "Al", "N", "Al", "N", "Ga", "N", "Al", "N", "Ga", "N", "Al", "N", "Al", "N", "Al", "N", "Al", "N", "Al", "N", "Ga", "N", "Al", "N", "Al", "N", "Ga", "N", "Al", "N", "Al", "N", "Al", "N", "Al", "N", "Ga", "N", "Al", "N", "Al", "N", "Al", "N", "Al", "N"], "positions_A": [[0.0, 1.837, 1.291], [-0.0, 1.837, 3.243], [1.591, 0.919, 3.881], [1.591, 0.919, 0.652], [0.0, 1.837, 6.471], [-0.0, 1.837, 8.423], [1.591, 0.919, 9.062], [1.591, 0.919, 5.833], [0.0, 1.837, 11.652], [-0.0, 1.837, 13.604], [1.591, 0.919, 14.243], [1.591, 0.919, 11.014], [-1.591, 4.593, 1.291], [-1.591, 4.593, 3.243], [-0.0, 3.674, 3.881], [0.0, 3.674, 0.652], [-1.591, 4.593, 6.471], [-1.591, 4.593, 8.423], [-0.0, 3.674, 9.062], [0.0, 3.674, 5.833], [-1.591, 4.593, 11.652], [-1.591, 4.593, 13.604], [-0.0, 3.674, 14.243], [0.0, 3.674, 11.014], [3.182, 1.837, 1.291], [3.182, 1.837, 3.243], [4.773, 0.919, 3.881], [4.773, 0.919, 0.652], [3.182, 1.837, 6.471], [3.182, 1.837, 8.423], [4.773, 0.919, 9.062], [4.773, 0.919, 5.833], [3.182, 1.837, 11.652], [3.182, 1.837, 13.604], [4.773, 0.919, 14.243], [4.773, 0.919, 11.014], [1.591, 4.593, 1.291], [1.591, 4.593, 3.243], [3.182, 3.674, 3.881], [3.182, 3.674, 0.652], [1.591, 4.593, 6.471], [1.591, 4.593, 8.423], [3.182, 3.674, 9.062], [3.182, 3.674, 5.833], [1.591, 4.593, 11.652], [1.591, 4.593, 13.604], [3.182, 3.674, 14.243], [3.182, 3.674, 11.014], [0.001, 1.839, 16.774], [0.003, 1.797, 18.667], [1.591, 0.916, 19.249], [1.594, 0.921, 16.238], [0.0, 1.833, 21.726], [-0.001, 1.875, 23.624], [1.593, 0.921, 24.23], [1.591, 0.914, 21.162], [-1.593, 4.59, 16.762], [-1.627, 4.614, 18.658], [-0.002, 3.675, 19.243], [-0.003, 3.672, 16.195], [-1.596, 4.593, 21.739], [-1.594, 4.553, 23.647], [-0.006, 3.672, 24.238], [-0.035, 3.657, 21.194], [3.18, 1.842, 16.784], [3.179, 1.838, 18.687], [4.773, 0.919, 19.237], [4.77, 0.923, 16.248], [3.183, 1.839, 21.713], [3.182, 1.88, 23.613], [4.77, 0.928, 24.242], [4.774, 0.955, 21.141], [1.593, 4.588, 16.758], [1.626, 4.609, 18.66], [3.184, 3.674, 19.241], [3.185, 3.668, 16.192], [1.598, 4.593, 21.74], [1.593, 4.555, 23.702], [3.187, 3.671, 24.241], [3.219, 3.657, 21.138], [0.001, 1.839, 26.728], [0.003, 1.797, 28.622], [1.591, 0.916, 29.204], [1.594, 0.921, 26.193], [-1.593, 4.59, 26.717], [-1.627, 4.614, 28.612], [-0.002, 3.675, 29.197], [-0.003, 3.672, 26.149], [3.18, 1.842, 26.739], [3.179, 1.838, 28.642], [4.773, 0.919, 29.192], [4.77, 0.923, 26.203], [1.593, 4.588, 26.713], [1.626, 4.609, 28.615], [3.184, 3.674, 29.196], [3.185, 3.668, 26.147]]}, "superlattice_after_relaxing": {"cell_A": [[6.364, 0.0, 0.0], [-3.182, 5.511, 0.0], [0.0, 0.0, 30.475]], "symbols": ["Ga", "N", "Ga", "N", "Ga", "N", "Ga", "N", "Ga", "N", "Ga", "N", "Ga", "N", "Ga", "N", "Ga", "N", "Ga", "N", "Ga", "N", "Ga", "N", "Ga", "N", "Ga", "N", "Ga", "N", "Ga", "N", "Ga", "N", "Ga", "N", "Ga", "N", "Ga", "N", "Ga", "N", "Ga", "N", "Ga", "N", "Ga", "N", "Al", "N", "Al", "N", "Al", "N", "Ga", "N", "Al", "N", "Ga", "N", "Al", "N", "Al", "N", "Al", "N", "Al", "N", "Al", "N", "Ga", "N", "Al", "N", "Al", "N", "Ga", "N", "Al", "N", "Al", "N", "Al", "N", "Al", "N", "Ga", "N", "Al", "N", "Al", "N", "Al", "N", "Al", "N"], "positions_A": [[-0.001, 1.828, 1.283], [-0.0, 1.833, 3.243], [1.592, 0.919, 3.874], [1.591, 0.917, 0.627], [-0.0, 1.837, 6.463], [-0.0, 1.837, 8.425], [1.59, 0.918, 9.056], [1.592, 0.919, 5.835], [-0.0, 1.837, 11.649], [-0.0, 1.837, 13.612], [1.592, 0.919, 14.242], [1.59, 0.918, 11.018], [-1.599, 4.597, 1.286], [-1.594, 4.594, 3.245], [-0.0, 3.674, 3.867], [-0.0, 3.675, 0.688], [-1.591, 4.592, 6.463], [-1.591, 4.592, 8.425], [-0.0, 3.674, 9.056], [-0.0, 3.674, 5.83], [-1.591, 4.592, 11.649], [-1.591, 4.592, 13.612], [0.0, 3.674, 14.249], [-0.0, 3.674, 11.018], [3.182, 1.836, 1.271], [3.182, 1.837, 3.236], [4.772, 0.919, 3.874], [4.773, 0.917, 0.626], [3.182, 1.837, 6.467], [3.182, 1.837, 8.428], [4.773, 0.918, 9.056], [4.772, 0.919, 5.835], [3.182, 1.837, 11.646], [3.182, 1.837, 13.607], [4.772, 0.919, 14.244], [4.773, 0.918, 11.018], [1.598, 4.597, 1.286], [1.594, 4.594, 3.245], [3.182, 3.672, 3.874], [3.181, 3.675, 0.629], [1.59, 4.592, 6.463], [1.591, 4.592, 8.425], [3.182, 3.675, 9.056], [3.182, 3.673, 5.835], [1.591, 4.592, 11.649], [1.591, 4.593, 13.612], [3.182, 3.673, 14.245], [3.182, 3.675, 11.018], [0.001, 1.832, 16.767], [0.003, 1.794, 18.657], [1.591, 0.917, 19.253], [1.593, 0.92, 16.207], [0.001, 1.833, 21.735], [0.0, 1.876, 23.625], [1.594, 0.921, 24.241], [1.591, 0.916, 21.158], [-1.594, 4.596, 16.765], [-1.627, 4.617, 18.652], [-0.003, 3.674, 19.246], [0.001, 3.674, 16.218], [-1.596, 4.594, 21.744], [-1.594, 4.554, 23.644], [-0.006, 3.673, 24.247], [-0.034, 3.656, 21.191], [3.181, 1.836, 16.775], [3.18, 1.835, 18.675], [4.773, 0.921, 19.245], [4.771, 0.919, 16.212], [3.182, 1.84, 21.72], [3.182, 1.88, 23.612], [4.77, 0.928, 24.251], [4.775, 0.957, 21.14], [1.594, 4.595, 16.77], [1.627, 4.614, 18.661], [3.186, 3.674, 19.24], [3.182, 3.672, 16.211], [1.599, 4.593, 21.747], [1.593, 4.554, 23.702], [3.188, 3.671, 24.248], [3.22, 3.657, 21.132], [0.0, 1.841, 26.74], [0.0, 1.799, 28.626], [1.591, 0.918, 29.206], [1.594, 0.921, 26.198], [-1.594, 4.588, 26.73], [-1.627, 4.611, 28.619], [0.0, 3.675, 29.217], [-0.004, 3.672, 26.151], [3.181, 1.843, 26.75], [3.181, 1.84, 28.644], [4.773, 0.917, 29.203], [4.77, 0.924, 26.204], [1.593, 4.588, 26.723], [1.627, 4.61, 28.616], [3.181, 3.674, 29.21], [3.185, 3.669, 26.146]]}, "run_times": ["r²SCAN+rVV10 relaxation of a strained layer in VASP, 2 runs (4 to 32 atoms): 84 to 1,405 s each on 16 vCPUs (AMD EPYC, Intel Xeon).", "r²SCAN and HSE06 levels of a strained layer in VASP, 2 runs (4 to 32 atoms): 319 to 1,510 s each on 16 vCPUs (AMD EPYC).", "r²SCAN levels of a strained layer, without and with spin–orbit coupling, in VASP, 2 runs (4 to 32 atoms): 88 to 894 s each on 16 vCPUs (AMD EPYC).", "r²SCAN relaxation of the superlattice in VASP, 2 runs (96 atoms): 868 to 1,195 s each on 60 vCPUs (AMD EPYC, Intel Xeon)."]}